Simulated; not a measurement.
{"step": "COH* → CO* + H*", "face": "CoSi(100)", "about": "Part of a network of reactions for the thermal atomic layer deposition of CoSi on itself. The slab was cut from the crystal at rev-vdW-DF2's lattice (a = 4.419 Å), and is 7.5 Å thick, with its lowest 50% of atoms held and Co and Si outermost. In rev-vdW-DF2 it had the lowest surface energy, by only 1 to 3%, of 29 endings of 6 low-index faces that aren't polar, each in its smallest cell, at chemical potentials midway between those of the film's equilibria with its two neighbouring solids. In rev-vdW-DF2's tests of this slab with Cl, CO and an adatom, a finer k-mesh than the energies' moved an energy of adsorption by up to 0.008 eV (0.5%), a wider cell (where the site was the same) by 0.005 eV (0.3%), and more held layers by 0.01 eV (0.7%), where the percentages are of those energies' mean size. The clean slab has no moment in rev-vdW-DF2, but r²SCAN+rVV10 has a magnetic state that is 20 meV an atom lower, which isn't used.", "method": "Plane-wave PAW DFT in our DFT code. rev-vdW-DF2 made the structures and vibrations, from starts that learned potentials proposed, and r²SCAN+rVV10, optB88-vdW and RPBE are single points on those structures. optB88-vdW is close kin to rev-vdW-DF2, so their agreement shows little, and RPBE has no dispersion, so it binds large fragments too weakly. A star marks what is adsorbed. Each fragment is alone in its cell on a clean face, where a film that grows is crowded and rough. Energies are electronic, with no zero-point energy unless they say so. The slab is Co48Si48, with its lowest 48 atoms held, in a cell of 1.17 nm² by 25 Å, with a dipole correction. Its k-mesh is 2×2 shifted for structures and 3×3 for energies, which are extrapolated from a Gaussian smearing of 0.2 eV. Each energy had a search for lower electronic states. rev-vdW-DF2's also tested for a magnet, and the other methods have spin only where it found one. Wavenumbers are with the slab held still, so by the reduced mass the stretch of a bond to one of its atoms is too low, by up to about half where that atom is much the lighter. Reactants and products are each at their lowest found, and apart, from runs that aren't among those timed here. Atoms count as bonded within 1.22 times the sum of their covalent radii plus 0.1 Å, and hollows of different stacking aren't told apart.", "search": "The learned potential PET-MAD began 18 scans and 40 guesses with the bonds half made, and refined the lowest, which it also tried at 24 other places. Another learned potential climbed from 32 copies of the lowest tops. DFT tried 3 of the lowest paths, and a lower one may exist. Moves between sites and conformers are taken to be faster than the step. One calculator jumped between all these structures, which is the likely cause of any warning on its trajectory's energy.", "known_errors": ["Against 15 barriers of small molecules on Ru, Rh, Ir and NiAl, derived from measurements (three are those of functionals that match molecular beams, one of them RPBE), the mean absolute error was 0.41 eV (46% of the mean size) in rev-vdW-DF2, 0.50 (55%) in r²SCAN+rVV10, 0.35 (39%) in optB88-vdW and 0.16 (18%) in RPBE. On average rev-vdW-DF2 put the 7 from the gas 0.56 eV (77%) too low, the 5 splittings on the surface 0.29 eV (31%) too low and the 3 recombinations 0.28 eV (22%) too high. In rev-vdW-DF2, 29 differences between them of over 0.2 eV (0.87 on average) were 58% off, and 86% had the right sign. So rev-vdW-DF2 missed our pass mark (0.2 eV and 25%, with differences under 50% off and 85% right in sign). RPBE met it. Trends between faces are barely tested. No measured case had a halogen, a precursor or a large ligand, or was on Mo or a silicide.", "A random 162 steps were searched again on PET-MAD alone, about three times as hard and from another seed. In rev-vdW-DF2 its top was over 0.1 eV lower (about 14% of a typical barrier) in 24, and that much higher in 11. Only 10 of the lower ones were converged saddles that lead to the products, and those were at most 0.5 eV lower.", "As a test of the program alone, VASP made r²SCAN+rVV10 single points on the same structures for 1099 steps of smaller fragments without spin. Its barriers differed from our DFT code's by a mean 0.004 eV (0.6% of their mean size), and by at most 0.03."], "outcome": "The top is a saddle that was converged on DFT's forces, with a negative curvature along its mode. DFT relaxations from its two sides gave the structures before and after it. Those could stop at 0.05 eV/Å, so either may be a shelf and no true minimum. The saddle's mode hardly changes the reacting O–H distance, so it's mainly another motion, such as a turn, a slide or an approach to the slab.", "top_above_the_reactants_eV": {"rev-vdW-DF2": 0.21, "r²SCAN+rVV10": 0.23, "optB88-vdW": 0.25, "RPBE": 0.27, "range": "0.06 eV, 25% of their mean size (0.04 eV without RPBE)"}, "reaction_energy_eV": {"rev-vdW-DF2": -1.71, "r²SCAN+rVV10": -1.8, "optB88-vdW": -1.73, "RPBE": -1.79, "range": "0.09 eV, 5% of their mean size (0.09 eV without RPBE)", "signs": "agree"}, "rates": {"about": "By transition-state theory, at kT/h over the highest in free energy of the top and the two sides, with no tunnelling, diffusion or count of equivalent paths. Where two fragments meet, a constant is per site, and is to be multiplied by both coverages. The adsorbate's atoms vibrate harmonically on a rigid slab, with imaginary modes and those under 50 cm⁻¹ raised to that, which understates the entropy of what is loosely bound.", "°C": [200, 300, 400], "forward": {"rev-vdW-DF2_zero_point_change_to_the_top_eV": -0.11, "rev-vdW-DF2_prefactor_over_the_top_at_300_°C_per_s": "3.0e+12", "log10_rate_constant_per_s": {"rev-vdW-DF2": [11.4, 11.6, 11.8], "r²SCAN+rVV10": [11.2, 11.4, 11.6], "optB88-vdW": [11.0, 11.3, 11.5], "RPBE": [10.8, 11.1, 11.3], "range": [0.6, 0.5, 0.5], "range_without_RPBE": [0.4, 0.3, 0.3]}}, "backward": {"rev-vdW-DF2_zero_point_change_to_the_top_eV": 0.01, "rev-vdW-DF2_prefactor_over_the_top_at_300_°C_per_s": "1.1e+12", "log10_rate_constant_per_s": {"rev-vdW-DF2": [-8.4, -4.9, -2.4], "r²SCAN+rVV10": [-9.8, -6.0, -3.3], "optB88-vdW": [-9.2, -5.5, -2.9], "RPBE": [-10.0, -6.1, -3.4], "range": [1.6, 1.2, 1.0], "range_without_RPBE": [1.4, 1.1, 0.9]}}}, "in_rev-vdW-DF2": {"apart": {"COH*": "C to 1 Co and 1 Si", "CO*": "C to 1 Co", "H*": "H to 1 Co and 1 Si"}, "along_the_path": {"before": {"eV_against_the_top_on_the_structures_mesh": 0.0, "parting_O2–H3_Å": 1.04, "bonded": "C to 1 Co"}, "top": {"eV_against_the_top_on_the_structures_mesh": 0.0, "parting_O2–H3_Å": 1.07, "bonded": "C to 1 Co"}, "after": {"eV_against_the_top_on_the_structures_mesh": -1.82, "parting_O2–H3_Å": 4.79, "bonded": "C to 1 Co; H to 1 Co"}}, "at_the_top": {"bonds_to_the_slab_Å": {"C1–Co(s)": [1.7]}, "own_bonds_Å": {"C1–O2": 1.26, "O2–H3": 1.07}, "bader_charge_e": -0.19, "bader_charges_e": {"C1": 0.48, "O2": -1.14, "H3": 0.47}, "work_function_eV": {"clean": 4.79, "with_it": 4.87}, "d_band_centre_of_the_bonded_atoms_when_clean_eV": -1.05, "largest_move_of_a_slab_atom_Å": 0.21, "wavenumbers_cm-1": "64 87 353 397 512 613 1117 1310 1981", "structure_Å": "C1 0.00 0.00 1.60; O2 -0.75 -0.72 2.30; H3 -1.39 -1.33 1.70; Co(s) 0.56 0.62 0.11"}}, "doubts": ["Some of these results are doubtful; see the notes after them."], "notes_on_the_results": {"doubts": ["On a rigid slab the saddle has no imaginary mode, so its lowest one is left out of the rates."]}, "run_times": ["a search for a fragment's poses with the learned potential PET-MAD (99 atoms): 514 s on 16 vCPUs (AMD EPYC).", "a search for a step's saddles with the learned potential PET-MAD (99 atoms): 3,224 s on 16 vCPUs (AMD EPYC).", "rev-vdW-DF2 search for a saddle and its ends in our DFT code, with the learned potential PET-MAD choosing the steps, 2 runs (99 atoms): 156 to 1,266 s each on 16 vCPUs (AMD EPYC).", "rev-vdW-DF2 relaxation of a slab in our DFT code (96 atoms): 26 s on 16 vCPUs (AMD EPYC).", "rev-vdW-DF2 single point on a slab in our DFT code, with a search for lower electronic states, 3 runs (96 to 99 atoms): 18 to 723 s each on 16 vCPUs (AMD EPYC).", "r²SCAN+rVV10 single point on a slab in our DFT code, with a search for lower electronic states, 2 runs (96 to 99 atoms): 173 to 220 s each on 16 vCPUs (AMD EPYC).", "optB88-vdW single point on a slab in our DFT code, with a search for lower electronic states, 2 runs (96 to 99 atoms): 42 to 71 s each on 16 vCPUs (AMD EPYC).", "RPBE single point on a slab in our DFT code, with a search for lower electronic states, 2 runs (96 to 99 atoms): 36 to 59 s each on 16 vCPUs (AMD EPYC).", "searches for saddles and their ends with a learned potential, and not DFT (99 atoms): 19 s on one shared H100.", "rev-vdW-DF2 force constants of an adsorbate by finite differences in our DFT code (99 atoms): 378 s on 16 vCPUs (AMD EPYC)."]}